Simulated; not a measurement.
{"material": "amorphous SiO₂/largely crystalline HfO₂ with an oxide layer of 75% Ca and 25% Nb", "family": "dipole layers between amorphous silica and largely crystalline hafnia", "design": {"dopant": "Nb", "codopant": "Ca", "share": 75}, "added_cations_1e14_per_cm2": {"Ca": 5.44, "Nb": 1.81}, "method": "Learned potentials made this structure. NEP89 quenched the two films, and PET-MAD relaxed them, and then, with every mass set to 25 u, melted the middle of the stack at 5000 K, held it at 3200 K for 4.5 ps, cooled it to 1400 K in 9 ps and then to 100 K, and relaxed it. r²SCAN at 500 eV (PAW, Γ point, dipole correction) then relaxed it for up to 12 steps, towards 0.12 eV/Å. Atoms tagged 0 stayed where the potentials put them, and those tagged 2 moved as one body. The undoped stacks' and crystalline oxides' values were calculated beforehand in the DFT code, with the same PAW files. A threshold shift is the vacuum step of a blank, which is the same stack with a layer of HfO₂, less this stack's.", "check_against_measurements": "This method missed its check: for six elements, differences between mean shifts were 0.32 V off, where 0.25 was allowed and predicting no change gives 0.44. That supports a large change's direction, and not its size. The other quantities are unchecked. No measured shift was compared for Ca. No measured shift was compared for Nb.", "limits": "There is no silicon channel, gate metal or fixed charge, and the layer was put at the interface by hand. The potentials have no explicit long-range electrostatics. PET-MAD's energies favour large dipoles more than r²SCAN's do, so it probably exaggerates differences between layers. The slab's free faces can set its gap. The melt's height is fixed by an assumed volume for each oxide, which the added thickness mostly repeats.", "note": "This is one small glass. Its step scatters from glass to glass by 0.6 to 1.2 V, depending on the layer, so only the mean of many is a prediction. A state's shares are as the DFT code divides it among the atoms, and another division would give other shares.", "zero_of_the_shifts": "The blank only adds HfO₂ to HfO₂, which should shift nothing, yet its vacuum step lies 0.26 ± 0.05 V from that of the stack with no layer, for an unknown cause. So the zero of these shifts is unsure by about that much, and those from the blank were mostly more negative than the measured ones.", "threshold_shift_of_all_cells_V": {"mean": -0.777, "standard_error": 0.077, "cells": 128, "mean_from_the_stack_with_no_layer": -0.513}, "r2SCAN": {"vacuum_step_hafnia_less_silica_eV": -1.212, "slab_gap_eV": 3.538, "highest_filled_state_shares": {"O": 0.94, "Si": 0.0, "Hf": 0.05, "Ca": 0.02, "Nb": 0.0}, "lowest_empty_state_shares": {"O": 0.31, "Si": 0.02, "Hf": 0.02, "Ca": 0.02, "Nb": 0.63}, "threshold_shift_V": -0.359, "largest_force_left_eV_per_angstrom": 0.081, "dopants": {"Ca": {"effective_coordination_number": 4.76, "oxygen_bond_angstrom": 2.3, "share_of_its_oxygens_on_Si": 0.29, "share_of_its_oxygens_on_Hf": 0.79}, "Nb": {"effective_coordination_number": 4.37, "oxygen_bond_angstrom": 1.906, "share_of_its_oxygens_on_Si": 0.4, "share_of_its_oxygens_on_Hf": 0.4}}, "Si_O_Si_bridges": 42, "oxygens_on_one_Si": 12, "O_O_bonds": 0}, "structure_from_the_learned_potentials": {"cell_angstrom": [10.5, 10.5, 29.0], "elements": "O Si Si O O Si Si O O Si O O O O O O Si Si O O O O O Si O O O O O Si O O Si Si Si O O O O O Si O Si O O Si O Si O O O O O O Si Si Si O Si O Si O O O O O Si Si Si O O O O O O O Hf O O Hf Hf O Hf O Hf O O Hf O O O Hf O O Hf O Hf O O Hf O O O O Hf O O O Hf Hf O O O Hf O Hf O Hf O O O Hf O Hf O Hf O O O Hf O O Hf O O Hf O Hf O O O Hf O O O O Ca O O Ca Ca Nb O Ca O Ca O O O O Nb O Ca", "tags": "0111011010010010000011001111000001011000110100110100011000110100110110001221211212112121121222211112112222122112222121112112211212111221221121221111111111111111111", "positions_angstrom": [[3.617, 1.126, 7.431], [10.036, 10.174, 15.153], [7.14, 1.984, 11.001], [7.683, 0.823, 10.023], [2.63, 7.328, 5.604], [7.391, 6.386, 11.765], [10.033, 2.819, 10.954], [6.095, 4.151, 5.841], [4.41, 3.425, 16.022], [1.507, 3.139, 6.227], [9.418, 0.23, 6.058], [1.895, 8.357, 10.015], [2.141, 4.634, 5.988], [0.182, 6.115, 6.05], [6.146, 2.956, 10.225], [10.441, 2.784, 5.895], [6.279, 2.517, 6.031], [1.749, 6.162, 6.38], [7.219, 9.412, 6.91], [8.988, 1.961, 7.981], [2.887, 1.624, 9.888], [9.994, 1.346, 15.021], [2.459, 2.173, 5.33], [8.832, 9.543, 7.011], [7.275, 5.437, 13.093], [4.437, 8.237, 11.296], [7.8, 7.91, 12.236], [9.24, 9.573, 13.812], [9.32, 8.074, 6.614], [2.61, 7.685, 8.7], [4.846, 8.746, 6.371], [6.202, 2.205, 7.63], [6.778, 5.261, 6.832], [3.78, 7.645, 12.738], [9.443, 6.507, 6.986], [10.227, 1.366, 10.219], [7.654, 3.567, 15.488], [1.699, 2.822, 7.822], [9.465, 6.393, 8.618], [7.808, 2.2, 5.58], [9.264, 8.201, 12.936], [6.123, 6.413, 10.756], [3.26, 8.761, 6.147], [0.675, 6.138, 10.647], [5.09, 1.649, 5.315], [9.194, 1.832, 6.356], [10.052, 3.966, 9.808], [1.125, 7.554, 11.232], [9.324, 9.931, 8.509], [8.614, 5.755, 10.956], [3.969, 6.852, 9.013], [2.619, 8.9, 7.625], [6.53, 4.688, 8.331], [1.028, 9.611, 15.274], [5.305, 1.798, 13.518], [3.077, 2.262, 8.458], [6.088, 8.315, 7.277], [6.265, 6.781, 6.787], [9.835, 5.559, 9.948], [10.378, 8.44, 11.751], [3.602, 1.123, 5.8], [4.418, 6.221, 13.162], [8.343, 5.433, 6.487], [1.749, 6.509, 7.988], [6.452, 1.425, 12.35], [7.92, 6.355, 15.801], [5.746, 3.326, 8.708], [9.079, 0.872, 9.175], [5.151, 7.466, 10.012], [5.972, 8.356, 8.91], [3.092, 10.142, 5.297], [4.138, 3.494, 8.558], [1.366, 3.958, 17.588], [0.29, 7.955, 21.679], [0.339, 9.706, 23.634], [3.976, 7.696, 18.305], [1.704, 9.705, 22.159], [0.457, 3.068, 12.202], [6.507, 2.707, 20.136], [6.953, 2.698, 22.178], [0.244, 8.068, 19.509], [5.542, 0.953, 21.689], [2.764, 10.468, 14.722], [1.677, 2.73, 20.121], [9.545, 4.449, 23.27], [9.07, 9.816, 16.387], [8.397, 9.702, 23.699], [0.408, 4.294, 19.452], [6.125, 1.431, 14.886], [8.065, 4.448, 21.891], [9.855, 2.463, 18.996], [6.953, 6.199, 22.177], [3.14, 9.703, 23.694], [8.399, 6.202, 23.699], [1.704, 2.704, 22.156], [9.533, 4.981, 18.314], [5.502, 8.13, 19.479], [1.997, 0.953, 18.104], [3.922, 6.046, 15.811], [6.956, 9.7, 22.173], [3.693, 9.864, 16.439], [6.909, 9.695, 19.991], [5.583, 2.698, 23.65], [5.538, 4.448, 21.691], [1.703, 6.205, 22.159], [2.819, 7.955, 21.875], [5.076, 3.401, 13.448], [8.068, 7.95, 21.886], [9.543, 7.951, 23.269], [5.448, 4.346, 19.496], [6.277, 6.207, 19.876], [5.539, 7.944, 21.691], [8.398, 2.698, 23.703], [9.545, 0.952, 23.268], [5.584, 6.196, 23.65], [2.826, 9.518, 18.214], [0.288, 4.453, 21.678], [5.815, 0.928, 19.488], [7.072, 0.952, 17.832], [2.344, 4.212, 14.134], [0.34, 2.704, 23.635], [2.933, 2.716, 17.412], [9.732, 10.078, 19.269], [4.286, 4.452, 23.272], [5.583, 9.7, 23.64], [1.034, 2.586, 14.077], [1.22, 6.202, 19.916], [2.822, 0.952, 21.873], [2.312, 1.853, 15.577], [4.287, 7.951, 23.272], [3.699, 4.389, 18.675], [2.198, 7.417, 12.409], [0.569, 1.058, 19.575], [2.818, 4.457, 21.875], [0.339, 6.202, 23.636], [8.172, 9.586, 18.114], [0.293, 0.958, 21.677], [4.288, 0.951, 23.27], [1.376, 8.146, 17.889], [1.62, 9.634, 20.053], [8.07, 0.951, 21.883], [6.178, 2.608, 16.638], [3.141, 2.703, 23.686], [3.141, 6.205, 23.691], [10.045, 4.067, 14.714], [9.604, 6.818, 13.727], [4.977, 8.032, 16.014], [8.477, 2.737, 11.604], [1.521, 0.825, 13.26], [7.759, 6.13, 17.991], [9.6, 3.205, 16.896], [4.025, 4.757, 14.454], [6.535, 4.185, 17.855], [2.506, 6.098, 17.671], [4.052, 0.861, 13.275], [8.174, 1.996, 13.917], [4.39, 9.94, 19.483], [8.962, 7.788, 18.776], [3.844, 8.734, 13.925], [6.544, 8.305, 17.755], [8.574, 5.325, 14.527], [4.723, 1.991, 18.171], [2.628, 0.255, 11.381]]}, "structure_after_r2SCAN": {"cell_angstrom": [10.5, 10.5, 29.0], "elements": "O Si Si O O Si Si O O Si O O O O O O Si Si O O O O O Si O O O O O Si O O Si Si Si O O O O O Si O Si O O Si O Si O O O O O O Si Si Si O Si O Si O O O O O Si Si Si O O O O O O O Hf O O Hf Hf O Hf O Hf O O Hf O O O Hf O O Hf O Hf O O Hf O O O O Hf O O O Hf Hf O O O Hf O Hf O Hf O O O Hf O Hf O Hf O O O Hf O O Hf O O Hf O Hf O O O Hf O O O O Ca O O Ca Ca Nb O Ca O Ca O O O O Nb O Ca", "tags": "0111011010010010000011001111000001011000110100110100011000110100110110001221211212112121121222211112112222122112222121112112211212111221221121221111111111111111111", "positions_angstrom": [[3.617, 1.126, 7.431], [10.074, 10.15, 15.094], [7.16, 1.986, 10.986], [7.692, 0.82, 10.011], [2.63, 7.328, 5.604], [7.377, 6.358, 11.736], [10.056, 2.818, 10.93], [6.095, 4.151, 5.841], [4.43, 3.435, 15.962], [1.507, 3.139, 6.227], [9.418, 0.23, 6.058], [1.876, 8.347, 10.003], [2.141, 4.634, 5.988], [0.182, 6.115, 6.05], [6.161, 2.959, 10.221], [10.441, 2.784, 5.895], [6.279, 2.517, 6.031], [1.749, 6.162, 6.38], [7.219, 9.412, 6.91], [8.988, 1.961, 7.981], [2.887, 1.626, 9.883], [10.032, 1.314, 14.968], [2.459, 2.173, 5.33], [8.832, 9.543, 7.011], [7.252, 5.374, 13.032], [4.437, 8.244, 11.274], [7.771, 7.879, 12.234], [9.239, 9.543, 13.775], [9.32, 8.074, 6.614], [2.61, 7.685, 8.7], [4.846, 8.746, 6.371], [6.202, 2.205, 7.63], [6.778, 5.261, 6.832], [3.78, 7.643, 12.708], [9.443, 6.507, 6.986], [10.242, 1.359, 10.204], [7.664, 3.511, 15.413], [1.699, 2.822, 7.822], [9.465, 6.393, 8.618], [7.808, 2.2, 5.58], [9.247, 8.163, 12.91], [6.117, 6.394, 10.724], [3.26, 8.761, 6.147], [0.681, 6.109, 10.643], [5.09, 1.649, 5.315], [9.194, 1.832, 6.356], [10.042, 3.956, 9.774], [1.116, 7.535, 11.219], [9.324, 9.931, 8.509], [8.617, 5.748, 10.938], [3.969, 6.852, 9.013], [2.619, 8.9, 7.625], [6.53, 4.688, 8.331], [1.065, 9.582, 15.189], [5.304, 1.776, 13.464], [3.077, 2.262, 8.458], [6.088, 8.315, 7.277], [6.265, 6.781, 6.787], [9.837, 5.548, 9.938], [10.35, 8.398, 11.72], [3.602, 1.123, 5.8], [4.422, 6.215, 13.088], [8.343, 5.433, 6.487], [1.749, 6.509, 7.988], [6.474, 1.405, 12.323], [7.861, 6.274, 15.72], [5.746, 3.326, 8.708], [9.086, 0.87, 9.171], [5.152, 7.462, 10.003], [5.972, 8.356, 8.91], [3.092, 10.142, 5.297], [4.138, 3.494, 8.558], [1.411, 3.994, 17.514], [0.348, 7.999, 21.602], [0.397, 9.75, 23.557], [4.04, 7.727, 18.229], [1.763, 9.749, 22.082], [0.503, 3.086, 12.15], [6.572, 2.746, 20.055], [7.012, 2.742, 22.101], [0.303, 8.109, 19.435], [5.601, 0.997, 21.612], [2.789, 10.472, 14.673], [1.744, 2.766, 20.034], [9.604, 4.493, 23.193], [9.124, 9.794, 16.338], [8.456, 9.746, 23.622], [0.457, 4.329, 19.381], [6.106, 1.405, 14.841], [8.123, 4.492, 21.814], [9.91, 2.493, 18.94], [7.012, 6.243, 22.1], [3.199, 9.747, 23.616], [8.458, 6.246, 23.622], [1.763, 2.748, 22.079], [9.58, 5.005, 18.242], [5.558, 8.168, 19.406], [2.034, 0.973, 18.021], [3.979, 6.051, 15.743], [7.015, 9.744, 22.096], [3.748, 9.889, 16.378], [6.97, 9.735, 19.915], [5.642, 2.742, 23.573], [5.596, 4.492, 21.614], [1.762, 6.249, 22.082], [2.878, 7.999, 21.798], [5.058, 3.372, 13.388], [8.126, 7.994, 21.809], [9.602, 7.995, 23.192], [5.513, 4.385, 19.422], [6.34, 6.244, 19.797], [5.598, 7.988, 21.614], [8.456, 2.742, 23.626], [9.604, 0.996, 23.191], [5.643, 6.24, 23.573], [2.886, 9.552, 18.155], [0.346, 4.497, 21.601], [5.871, 0.967, 19.42], [7.117, 0.987, 17.756], [2.362, 4.23, 14.1], [0.399, 2.748, 23.558], [2.968, 2.746, 17.36], [9.79, 10.106, 19.21], [4.345, 4.496, 23.194], [5.641, 9.744, 23.563], [1.058, 2.588, 14.028], [1.281, 6.238, 19.84], [2.88, 0.996, 21.796], [2.348, 1.854, 15.515], [4.345, 7.995, 23.194], [3.763, 4.419, 18.604], [2.193, 7.432, 12.394], [0.627, 1.088, 19.505], [2.876, 4.501, 21.798], [0.398, 6.246, 23.559], [8.224, 9.614, 18.066], [0.351, 1.002, 21.6], [4.346, 0.995, 23.193], [1.436, 8.183, 17.826], [1.688, 9.675, 19.979], [8.129, 0.995, 21.806], [6.193, 2.608, 16.576], [3.2, 2.747, 23.609], [3.199, 6.249, 23.614], [10.04, 4.022, 14.646], [9.587, 6.781, 13.694], [5.038, 8.049, 15.956], [8.504, 2.724, 11.592], [1.538, 0.83, 13.212], [7.814, 6.167, 17.919], [9.605, 3.221, 16.861], [4.048, 4.757, 14.395], [6.577, 4.202, 17.776], [2.562, 6.129, 17.61], [4.067, 0.825, 13.19], [8.181, 1.91, 13.894], [4.455, 9.968, 19.415], [9.024, 7.819, 18.7], [3.854, 8.726, 13.893], [6.602, 8.332, 17.687], [8.563, 5.268, 14.453], [4.746, 1.999, 18.117], [2.619, 0.226, 11.351]]}, "run_times": ["melt and quench of 2 cells with the learned potential PET-MAD, 64 runs (163 atoms): 3,437 to 7,328 s each on 4 vCPUs (AMD EPYC).", "r²SCAN relaxation, 128 runs (163 atoms): 124 to 927 s each on 16 vCPUs (AMD EPYC, Intel Xeon).", "HSE06 single point, 4 runs (163 atoms): 582 to 1,084 s each on 16 vCPUs (AMD EPYC, Intel Xeon)."]}